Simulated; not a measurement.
{"molecule": "BMe2(CH2tBu)", "what": "How dimethyl(neopentyl)borane ionises, takes up an electron and breaks into ions, in the gas", "formula": "C7H17B", "ligands": {"Me": "methyl", "CH2tBu": "neopentyl"}, "about": "Each species is calculated as one molecule in vacuum, in its lowest form found. Molecules are chosen to fill series, and some have never been made.", "series": ["The ions of MMe2(CH2tBu), in the gas", "The ions of BMe2X, in the gas", "Ions by the loss of Me from MMe2(CH2tBu), in the gas", "Ions by the loss of Me from BMe2X, in the gas", "Ions by the loss of CH2tBu from MMe2(CH2tBu), in the gas", "Ions by the loss of X from BMe2X, in the gas"], "method": {"program": "PySCF 2.15.1, with density fitting. Our own code converges most of its orbitals, by direct minimisation, moves the atoms, and does some of its sums in a faster order.", "structures": "Relaxed in ωB97X-D3(BJ) and def2-TZVP (def2-SVP on C and H past 12 atoms), with core potentials beyond Kr, and with diffuse s and p functions for an anion. Differences of its forces gave the harmonic vibrations. Hirshfeld's charges and spins rest on spherical, spin-restricted Hartree–Fock atoms in their ground configurations, with fractional fillings.", "search": "A neutral's shapes, conformers and spins were searched with the learned potential OrbMol-v2, and then with DFT. Each ion was relaxed in its likely spins, first in def2-SVP, from the neutral's structure, from forms that the potential proposed and, with up to 8 atoms, from stretched and bent ones. It's the lowest form that any start reached, even if its bonds changed. Other isomers weren't searched for, and may lie lower.", "energies": "Differences of single points on those structures, with all electrons and scalar relativity (X2C), in x2c-TZVPPall with diffuse s, p and d functions (on H, x2c-TZVPall with a diffuse s). Each electronic state is the lowest found in ωB97X-D3(BJ), and the other methods start from it. Open shells are unrestricted, and so is a singlet where that was found to lower it. The main method is ωB97M-V, whose VV10 term is added after convergence, and B2GP-PLYP is a double hybrid. Each species has the spin that is lowest in ωB97M-V, unless all three other functionals put another lower. PBE0, and r²SCAN more so, tend to spread a hole or an extra electron too widely, which makes such ions too stable. An anion counts only if it holds its electron, in ωB97M-V and at its own structure, since the energy of one that doesn't depends on the basis.", "CCSD(T)": "On BHandHLYP's determinant of the same state, in x2c-QZVPPall with diffuse s to f functions (on H, x2c-TZVPPall with diffuse s and p). The empty orbitals are cut to the natural ones with fillings over about 10⁻⁴, and MP2 adds the rest. The valence is correlated, with the outer core of groups 1 to 12 and the filled d shell of groups 13 and 14. It isn't extrapolated to a complete basis.", "shared_terms": "Every method's value includes the same spin–orbit shift, from two-component X2C with Boettger's screening, in a split-valence basis, with 30% exact and 70% non-collinear Slater exchange, whose spin part is scaled where a transition metal's spin would otherwise change. In tests that scaling itself lowered a state by up to 0.14 eV (2% of an ionisation energy), and which states had it isn't recorded. The shift can also miss much of a degenerate level's lowering, which matters most in small radicals of heavy metals. Adiabatic values and thresholds are for 0 K, with the same unscaled zero-point energies. Vertical ones have none. An affinity is positive where the anion lies below the neutral.", "neutrals_whose_search_was_refined_in_PBE0-D3(BJ)_in_dft": ["BMe2(CH2tBu)", "CH3", "BMe2", "CH2tBu"]}, "checks_against_measurements": ["On 58 measured vertical ionisation energies of main-group molecules (all closed-shell, and mostly halides, hydrides and organics), ωB97M-V is off by a mean of 0.14 eV (1.3%), which passes the limit of 3% that was set beforehand, as do its trends. Its mean signed error is -0.7%, and its largest is 0.64 eV. Its differences between related molecules are 8% off, and 123 of the 123 that are clearly not zero have the right sign. The other methods' mean errors are PBE0-D3(BJ) 2.6% on 58, r²SCAN-D4 3.9% on 58, B2GP-PLYP-D3(BJ) 1.5% on 58, CCSD(T) 0.8% on 57.", "On 34 measured adiabatic ionisation energies of main-group molecules (mostly small hydrides, halides and alkyls, and none of Ga, In, Sn or Zn), ωB97M-V is off by a mean of 0.16 eV (1.6%), which passes the limit of 3% that was set beforehand, as do its trends. Its mean signed error is -1.5%, and its largest is 0.49 eV. Its differences between related molecules are 6% off, and 62 of the 63 that are clearly not zero have the right sign. The other methods' mean errors are PBE0-D3(BJ) 2.0% on 52, r²SCAN-D4 2.6% on 52, B2GP-PLYP-D3(BJ) 1.4% on 52, CCSD(T) 0.7% on 52. Cases that ωB97M-V was probably fitted to don't count for it.", "On 16 measured thresholds of dissociative ionisation (of halomethanes, three hydrides and three carbonyls), ωB97M-V is off by a mean of 0.25 eV (2.1%), which passes the limit of 3% that was set beforehand, as do its trends. It had no case like this one, so this counts as unchecked.", "Vertical affinities and the other thresholds have no check of their own."], "check_of_the_search": "120 of these molecules, of up to 25 atoms, were drawn at random and calculated again from other starts, with twice the search. Of 63 main-group ones, 59 kept their ionisation energies and adiabatic affinity within 0.05 eV (about 0.5% of an ionisation energy), and in 1 a value changed by over 0.2 eV or only one search found the ion. Of 57 with a transition metal, 54 kept their ionisation energies and adiabatic affinity within 0.05 eV (about 0.5% of an ionisation energy), and in none a value changed by over 0.2 eV or only one search found the ion.", "check_in_a_second_code": "Psi4 1.11 repeated ωB97M-V's single points for 56 small molecules drawn at random, from its own first guess and with no search for the electronic state. Of 99 adiabatic ionisation energies and affinities, 88 agree within 0.02 eV (about 0.2% of an ionisation energy, or 1% of an affinity), and 9 differ by over 0.1 eV. In 8 of those Psi4's total energies are the higher, as they would be if it stopped in a higher state. The median difference is 0.3 meV. ", "ionisation": {"vertical_ionisation_energy": {"eV": {"ωB97M-V": 10.04, "PBE0-D3(BJ)": 9.68, "r²SCAN-D4": 9.41, "B2GP-PLYP-D3(BJ)": 9.98, "CCSD(T)": 10.19}, "agreement": "They agree on its sign, and span 0.78 eV (8% of ωB97M-V's).", "of_which_eV": {"spin–orbit": 0.0}}, "adiabatic_ionisation_energy": {"eV": {"ωB97M-V": 9.07, "PBE0-D3(BJ)": 8.86, "r²SCAN-D4": 8.68, "B2GP-PLYP-D3(BJ)": 9.03, "CCSD(T)": 9.18}, "agreement": "They agree on its sign, and span 0.50 eV (6% of ωB97M-V's).", "of_which_eV": {"zero-point": -0.07, "spin–orbit": 0.0}}, "the_ion's_relaxation_from_the_neutral's_structure_in_ωB97M-V_eV": -0.89, "the_orbital_that_is_emptied_in_ωB97M-V": {"percent_on": {"C 2p": 70, "H 1s": 14, "B 2p": 13}, "rms_radius_Å": 2.2, "without_that_electron_it_is_a": "doublet"}}, "attachment": {"notes": ["At the neutral's structure, BMe2(CH2tBu)⁻ isn't bound in these calculations, so no vertical affinity is given.", "No form of BMe2(CH2tBu)⁻ was found that holds its electron and lies less than 1 eV above BMe2(CH2tBu), in ωB97X-D3(BJ) and without zero-point energy."]}, "breaking": {"a_threshold_is": "The least energy that an electron has to bring, for two parts at rest in their lowest forms. An ion can appear later than that, since no barrier or rate of breaking is calculated, and attachment happens only at the molecule's resonances, which aren't calculated either. A negative threshold means that the step gives out energy. To break a bond into neutrals or an ion pair, an electron usually has to excite the molecule first, which can take several eV more than the energy given. Only the breaks that are listed were calculated, and another, such as one within a ligand or the loss of H2 or HX, may need less.", "breaks": [{"parts": [{"species": "BMe(CH2tBu)", "name": "methyl(neopentyl)boron", "spins": {"BMe(CH2tBu)": "doublet", "BMe(CH2tBu)⁺": "singlet", "BMe(CH2tBu)⁻": "singlet"}, "in_ωB97M-V_eV": {"adiabatic ionisation energy": 5.62, "adiabatic electron affinity": 0.22}}, {"species": "CH3", "name": "methyl radical", "spins": {"CH3": "doublet", "CH3⁺": "singlet", "CH3⁻": "singlet"}, "in_ωB97M-V_eV": {"adiabatic ionisation energy": 9.74, "adiabatic electron affinity": 0.05}}], "thresholds": [{"bond dissociation energy at 0 K": "BMe2(CH2tBu) → BMe(CH2tBu) + CH3", "eV": {"ωB97M-V": 4.38, "PBE0-D3(BJ)": 4.16, "r²SCAN-D4": 3.94, "B2GP-PLYP-D3(BJ)": 4.2, "CCSD(T)": 4.29}, "agreement": "They agree on its sign, and span 0.44 eV (10% of ωB97M-V's).", "of_which_eV": {"zero-point": -0.28, "spin–orbit": 0.0}}, {"dissociative ionisation": "e⁻ + BMe2(CH2tBu) → BMe(CH2tBu)⁺ + CH3 + 2 e⁻", "eV": {"ωB97M-V": 10.0, "PBE0-D3(BJ)": 9.96, "r²SCAN-D4": 9.79, "B2GP-PLYP-D3(BJ)": 9.93, "CCSD(T)": 10.1}, "agreement": "They agree on its sign, and span 0.31 eV (3% of ωB97M-V's).", "of_which_eV": {"zero-point": -0.27, "spin–orbit": 0.0}, "dissociation_energy_of_BMe2(CH2tBu)⁺_into_these_in_ωB97M-V_eV": 0.92}, {"dissociative ionisation": "e⁻ + BMe2(CH2tBu) → BMe(CH2tBu) + CH3⁺ + 2 e⁻", "eV": {"ωB97M-V": 14.11, "PBE0-D3(BJ)": 14.15, "r²SCAN-D4": 14.09, "B2GP-PLYP-D3(BJ)": 13.97, "CCSD(T)": 14.09}, "agreement": "They agree on its sign, and span 0.18 eV (1% of ωB97M-V's).", "of_which_eV": {"zero-point": -0.23, "spin–orbit": 0.0}, "dissociation_energy_of_BMe2(CH2tBu)⁺_into_these_in_ωB97M-V_eV": 5.04}, {"dissociative attachment": "e⁻ + BMe2(CH2tBu) → BMe(CH2tBu)⁻ + CH3", "eV": {"ωB97M-V": 4.15, "PBE0-D3(BJ)": 4.12, "r²SCAN-D4": 3.92, "B2GP-PLYP-D3(BJ)": 4.1, "CCSD(T)": 3.99}, "agreement": "They agree on its sign, and span 0.23 eV (6% of ωB97M-V's).", "of_which_eV": {"zero-point": -0.33, "spin–orbit": 0.0}}, {"dissociative attachment": "e⁻ + BMe2(CH2tBu) → BMe(CH2tBu) + CH3⁻", "eV": {"ωB97M-V": 4.32, "PBE0-D3(BJ)": 4.23, "r²SCAN-D4": 4.07, "B2GP-PLYP-D3(BJ)": 4.25, "CCSD(T)": 4.23}, "agreement": "They agree on its sign, and span 0.25 eV (6% of ωB97M-V's).", "of_which_eV": {"zero-point": -0.31, "spin–orbit": 0.0}}, {"ion pair": "e⁻ + BMe2(CH2tBu) → BMe(CH2tBu)⁺ + CH3⁻ + e⁻", "eV": {"ωB97M-V": 9.94, "PBE0-D3(BJ)": 10.04, "r²SCAN-D4": 9.92, "B2GP-PLYP-D3(BJ)": 9.97, "CCSD(T)": 10.05}, "agreement": "They agree on its sign, and span 0.13 eV (1% of ωB97M-V's).", "of_which_eV": {"zero-point": -0.3, "spin–orbit": 0.0}}]}, {"parts": [{"species": "BMe2", "name": "dimethylboron", "spins": {"BMe2": "doublet", "BMe2⁺": "singlet", "BMe2⁻": "singlet"}, "in_ωB97M-V_eV": {"adiabatic ionisation energy": 5.87, "adiabatic electron affinity": 0.06}}, {"species": "CH2tBu", "name": "neopentyl radical", "spins": {"CH2tBu": "doublet", "CH2tBu⁺": "singlet", "CH2tBu⁻": "singlet"}, "in_ωB97M-V_eV": {"adiabatic ionisation energy, to CH2tBu⁺ (rearranged)": 6.37, "adiabatic electron affinity": 0.12}, "notes": ["CH2tBu⁺ has 1 stretched or broken C–C bond (2.40 Å) and 1 new C–C contact at a bonding distance (1.57 Å)."]}], "thresholds": [{"bond dissociation energy at 0 K": "BMe2(CH2tBu) → BMe2 + CH2tBu", "eV": {"ωB97M-V": 4.32, "PBE0-D3(BJ)": 4.08, "r²SCAN-D4": 3.87, "B2GP-PLYP-D3(BJ)": 4.15, "CCSD(T)": 4.26}, "agreement": "They agree on its sign, and span 0.45 eV (10% of ωB97M-V's).", "of_which_eV": {"zero-point": -0.23, "spin–orbit": 0.0}}, {"dissociative ionisation": "e⁻ + BMe2(CH2tBu) → BMe2⁺ + CH2tBu + 2 e⁻", "eV": {"ωB97M-V": 10.19, "PBE0-D3(BJ)": 10.16, "r²SCAN-D4": 9.98, "B2GP-PLYP-D3(BJ)": 10.15, "CCSD(T)": 10.33}, "agreement": "They agree on its sign, and span 0.35 eV (3% of ωB97M-V's).", "of_which_eV": {"zero-point": -0.23, "spin–orbit": 0.0}, "dissociation_energy_of_BMe2(CH2tBu)⁺_into_these_in_ωB97M-V_eV": 1.11}, {"dissociative ionisation": "e⁻ + BMe2(CH2tBu) → BMe2 + CH2tBu⁺ (rearranged) + 2 e⁻", "eV": {"ωB97M-V": 10.68, "PBE0-D3(BJ)": 10.5, "r²SCAN-D4": 10.34, "B2GP-PLYP-D3(BJ)": 10.61, "CCSD(T)": 10.86}, "agreement": "They agree on its sign, and span 0.52 eV (5% of ωB97M-V's).", "of_which_eV": {"zero-point": -0.18, "spin–orbit": 0.0}, "dissociation_energy_of_BMe2(CH2tBu)⁺_into_these_in_ωB97M-V_eV": 1.61}, {"dissociative attachment": "e⁻ + BMe2(CH2tBu) → BMe2⁻ + CH2tBu", "eV": {"ωB97M-V": 4.26, "PBE0-D3(BJ)": 4.2, "r²SCAN-D4": 4.02, "B2GP-PLYP-D3(BJ)": 4.2, "CCSD(T)": 4.09}, "agreement": "They agree on its sign, and span 0.24 eV (6% of ωB97M-V's).", "of_which_eV": {"zero-point": -0.28, "spin–orbit": 0.0}}, {"dissociative attachment": "e⁻ + BMe2(CH2tBu) → BMe2 + CH2tBu⁻", "eV": {"ωB97M-V": 4.2, "PBE0-D3(BJ)": 4.12, "r²SCAN-D4": 3.92, "B2GP-PLYP-D3(BJ)": 4.12, "CCSD(T)": 4.1}, "agreement": "They agree on its sign, and span 0.28 eV (7% of ωB97M-V's).", "of_which_eV": {"zero-point": -0.28, "spin–orbit": 0.0}}, {"ion pair": "e⁻ + BMe2(CH2tBu) → BMe2⁺ + CH2tBu⁻ + e⁻", "eV": {"ωB97M-V": 10.07, "PBE0-D3(BJ)": 10.2, "r²SCAN-D4": 10.02, "B2GP-PLYP-D3(BJ)": 10.12, "CCSD(T)": 10.17}, "agreement": "They agree on its sign, and span 0.18 eV (2% of ωB97M-V's).", "of_which_eV": {"zero-point": -0.28, "spin–orbit": 0.0}}]}], "notes": ["In ωB97M-V the lowest dissociative ionisation here is e⁻ + BMe2(CH2tBu) → BMe(CH2tBu)⁺ + CH3 + 2 e⁻, at 10.00 eV. It's the lowest in the other methods too.", "In ωB97M-V the lowest dissociative attachment here is e⁻ + BMe2(CH2tBu) → BMe(CH2tBu)⁻ + CH3, at 4.15 eV. It's the lowest in the other methods too."]}, "structures": [{"species": "BMe2(CH2tBu)", "spin": "singlet", "in_ωB97X-D3(BJ)": {"parts": [{"part": "B", "count": 1, "Hirshfeld_charge_e": 0.19}, {"part": "Me", "count": 2, "distances_Å": {"B–C": 1.578}, "Hirshfeld_charge_e": -0.07}, {"part": "CH2tBu", "count": 1, "distances_Å": {"B–C": 1.581}, "Hirshfeld_charge_e": -0.05}], "angles_degrees": {"C–B–C": [116, 117, 127]}, "zero_point_energy_eV": 6.208, "atoms_Å": "B 0.000 0.000 0.000; C -0.507 -0.461 -1.421; H 0.080 -1.299 -1.830; H -0.596 0.322 -2.186; H -1.530 -0.857 -1.261; C 0.777 -1.070 0.866; H 0.827 -0.848 1.944; H 1.820 -1.077 0.491; H 0.404 -2.097 0.722; C -0.865 3.815 0.953; C -0.776 2.655 -0.054; C 0.189 3.061 -1.179; C -2.180 2.401 -0.623; C -0.242 1.407 0.679; H -1.550 3.566 1.780; H -1.237 4.734 0.470; H 0.123 4.036 1.389; H 0.285 2.273 -1.941; H -0.159 3.977 -1.685; H 1.195 3.263 -0.776; H -2.180 1.611 -1.387; H -2.876 2.098 0.177; H -2.583 3.316 -1.088; H 0.700 1.673 1.199; H -0.926 1.170 1.523"}}, {"species": "BMe2(CH2tBu)⁺", "spin": "doublet", "⟨S²⟩_in_ωB97M-V": 0.75, "starts_relaxed": {"by the learned potential": 26, "by DFT": 2}, "in_ωB97X-D3(BJ)": {"parts": [{"part": "B", "count": 1, "Hirshfeld_charge_e": 0.3, "Hirshfeld_spin": 0.19}, {"part": "Me", "count": 2, "distances_Å": {"B–C": 1.536}, "Hirshfeld_charge_e": 0.09, "Hirshfeld_spin": 0.08}, {"part": "CH2tBu", "count": 1, "distances_Å": {"B–C": 1.815}, "Hirshfeld_charge_e": 0.52, "Hirshfeld_spin": 0.64}], "angles_degrees": {"C–B–C": [113, 134]}, "zero_point_energy_eV": 6.134, "atoms_Å": "B 0.000 0.000 0.000; C 0.527 1.311 0.603; H -0.299 2.041 0.485; H 1.431 1.748 0.163; H 0.674 1.175 1.689; C -1.094 -1.001 0.400; H -1.034 -1.189 1.487; H -1.128 -1.957 -0.136; H -2.053 -0.475 0.221; C 3.034 -0.489 -0.689; C 1.899 -1.190 -1.438; C 2.324 -1.373 -2.953; C 1.598 -2.567 -0.843; C 0.677 -0.330 -1.652; H 3.245 0.508 -1.105; H 2.805 -0.384 0.383; H 3.954 -1.087 -0.764; H 3.230 -1.999 -2.928; H 2.571 -0.414 -3.429; H 1.552 -1.891 -3.538; H 1.341 -2.496 0.226; H 2.489 -3.207 -0.917; H 0.774 -3.072 -1.371; H -0.175 -0.821 -2.143; H 0.867 0.688 -2.021"}}], "run_times": ["ωB97X-D3(BJ) relaxations of a neutral species, with its vibrations, and its single points in four functionals and with spin–orbit coupling, and its ions at that structure, its Hartree–Fock orbitals and its dipole in small fields, in PySCF, 2 runs (21 to 25 atoms): 820 to 1,006 s each on 8 vCPUs (AMD EPYC).", "CCSD(T) in a quadruple-zeta basis, in PySCF, 3 runs (25 atoms): 766 to 7,968 s each on 32 vCPUs (AMD EPYC, Intel Xeon).", "search over the ions' shapes, conformers and spins, with the learned potential OrbMol-v2, 5 runs (4 to 25 atoms): 24 to 210 s each on 4 vCPUs (AMD EPYC).", "ωB97X-D3(BJ) relaxations of a cation, with its vibrations, and its single points in four functionals and with spin–orbit coupling, in PySCF, 2 runs (21 to 25 atoms): 454 to 1,253 s each on 8 vCPUs (AMD EPYC, Intel Xeon).", "ωB97X-D3(BJ) relaxations of an anion, in PySCF (25 atoms): 390 s on 8 vCPUs (AMD EPYC).", "search over shapes, conformers and spins, with the learned potential OrbMol-v2 (21 atoms): 62 s on 4 vCPUs (AMD EPYC).", "CCSD(T) in a quadruple-zeta basis, in PySCF, 5 runs (21 atoms): 525 to 4,412 s each on 16 vCPUs (AMD EPYC, Intel Xeon).", "ωB97X-D3(BJ) relaxations of an anion, with its vibrations, and its single points in four functionals and with spin–orbit coupling, in PySCF (21 atoms): 967 s on 8 vCPUs (Intel Xeon).", "ωB97X-D3(BJ) relaxations of a neutral species, with its vibrations, and its single points in four functionals and with spin–orbit coupling, and its ions at that structure, its Hartree–Fock orbitals and its dipole in small fields, in PySCF, 3 runs (4 to 16 atoms): 35 to 777 s each on 4 vCPUs (AMD EPYC).", "CCSD(T) in a quadruple-zeta basis, in PySCF, 6 runs (4 to 9 atoms): 9 to 128 s each on 4 vCPUs (AMD EPYC, Intel Xeon).", "ωB97X-D3(BJ) relaxations of a cation, with its vibrations, and its single points in four functionals and with spin–orbit coupling, in PySCF, 3 runs (4 to 16 atoms): 17 to 283 s each on 4 vCPUs (AMD EPYC).", "ωB97X-D3(BJ) relaxations of an anion, with its vibrations, and its single points in four functionals and with spin–orbit coupling, in PySCF, 3 runs (4 to 16 atoms): 29 to 432 s each on 4 vCPUs (AMD EPYC).", "CCSD(T) in a quadruple-zeta basis, in PySCF, 5 runs (16 atoms): 168 to 752 s each on 8 vCPUs (AMD EPYC, Intel Xeon)."]}